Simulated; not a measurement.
{"formula": "Ba2ZnBiSb", "space_group": "P2_1/m", "property": "electric field gradients and quadrupole couplings", "method": {"name": "r²SCAN+rVV10", "program": "dft", "known_error": "In our tests on 74 crystals, 83 quadrupole couplings of various elements lay typically 10% from the measured ones, and within 25% four times in five, though small ones can be far off."}, "notes": ["The gradients are for atoms at rest. Vzz is the tensor's principal value of largest size. A coupling is the size of eQVzz/h, for the isotope's tabulated quadrupole moment Q (Stone, IAEA, INDC(NDS)-0833, 2021, and for Bi arXiv:2503.19488). A site's number counts its element's sites in the structure's order. The gradients are calculated with harder PAW data than usual, which can change the gradients at elements other than Bi by about a tenth.", "Spin–orbit coupling is left out, which can move the gradients at and beside Bi and Sb. In our tests it moved some heavy elements' by next to nothing, and Bi's in Bi₂Se₃ by over half.", "The remaining notes are on the crystal's structure and ground state.", "Without spin–orbit coupling, the gap in r²SCAN+rVV10 of a compound of Pb, Bi or Po can be far wider than the real one, as it is in PbTe and Bi₂Te₃."], "caution": "Some of these results are doubtful; see the notes after them.", "values": {"sites": {"Ba1": {"Vzz_1e21_V_per_m2": 3.05, "asymmetry": 0.66, "isotope": "137Ba", "quadrupole_coupling_size_MHz": 17.4, "highest_NQR_line_MHz": 9.32}, "Ba2": {"Vzz_1e21_V_per_m2": -1.77, "asymmetry": 0.6, "isotope": "137Ba", "quadrupole_coupling_size_MHz": 10.1, "highest_NQR_line_MHz": 5.35}, "Zn": {"Vzz_1e21_V_per_m2": -3.18, "asymmetry": 0.05, "isotope": "67Zn", "quadrupole_coupling_size_MHz": 9.38, "highest_NQR_line_MHz": 2.81}, "Bi": {"Vzz_1e21_V_per_m2": -28.9, "asymmetry": 0.95, "Vzz_axis": "at 84° to its shortest bond (to Zn)", "isotope": "209Bi", "quadrupole_coupling_size_MHz": 295, "highest_NQR_line_MHz": 45.3}, "Sb": {"Vzz_1e21_V_per_m2": 22.4, "asymmetry": 0.42, "isotope": "121Sb", "quadrupole_coupling_size_MHz": 295, "highest_NQR_line_MHz": 85.6}}}, "structure": {"cell": {"a": 7.284, "b": 5.01, "c": 10.053, "beta": 93.26}, "sites": [["Ba", "2e", 0.179, 0.25, 0.3644], ["Ba", "2e", 0.2552, 0.25, 0.9011], ["Zn", "2e", 0.5235, 0.25, 0.6392], ["Bi", "2e", 0.6884, 0.25, 0.3856], ["Sb", "2e", 0.7527, 0.25, 0.8615]], "relaxed_in": "r²SCAN+rVV10", "starting_structure": "a calculated one from the Alexandria database"}, "ground_state": {"method": "r²SCAN+rVV10", "program": "dft", "energy_above_hull_meV_per_atom": 39, "magnetic_order": "none"}, "notes_on_the_results": {"notes": ["By Löwdin's projections, Bi's p orbital along the axis of Vzz holds 1.40 electrons, and the two across it 1.34 each on average. These counts move charge from anions to cations, so they compare only between sites with like neighbours, and to about 0.03 electron. In our tests an imbalance of under 0.2 electron followed the gradient poorly.", "Where the asymmetry is near 1, Vzz's sign and axis say little.", "The remaining notes are on the crystal's structure and ground state.", "The crystal's relaxation moved far from the starting structure.", "Spin–orbit coupling takes the ground state's density of states at the Fermi level from 0.00 to 0.05 per eV per atom."]}, "run_times": {"this_property": ["r²SCAN+rVV10 single point with electric field gradients (10 atoms, 108 k-points, 800 eV cutoff): 64 s on 16 vCPUs (Intel Xeon).", "r²SCAN+rVV10 single point (10 atoms, 108 k-points): 31 s on 16 vCPUs (Intel Xeon).", "Together these used 25 vCPU-minutes."]}}